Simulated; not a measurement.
{"formula": "CoCr2TiO6", "space_group": "R3", "property": "refractive index and optical absorption", "method": {"name": "r²SCAN+U by independent particles, moved to HSE06's gap, without excitons, local fields, phonons or spin–orbit coupling", "program": "dft", "known_error": "We have no test on magnets, and in our tests on 54 other crystals with direct gaps over 1.2 eV, it missed the refractive index measured below the gap by 3% on average."}, "notes": ["In a magnet one shift for all transitions is crude, and those within an ion's own shell, which colour many such crystals, are missing.", "The onsets share the error of HSE06's gap. In our tests on 44 magnetic insulators of 3d metals, HSE06 missed the measured gap, mostly an edge of absorption, by 0.7 eV on average, and was usually too wide.", "Coordinates of k are in the reciprocal axes of the conventional cell.", "The remaining notes are on the crystal's structure and ground state.", "In our tests on oxides, the gap in r²SCAN with a U missed measured ones by 0.5 eV on average, and was about as often too wide as too narrow.", "r²SCAN+U can choose the wrong magnetic order, or give one to a crystal that really has none."], "values": {"refractive_index_at_long_wavelengths": 2.29, "electronic_permittivity": 5.23, "refractive_index_at_589_nm": 2.38, "refractive_index_at_589_nm_by_polarisation": {"across c": 2.4, "along c": 2.35}, "birefringence_at_long_wavelengths": 0.046, "birefringence_at_589_nm": 0.048, "abbe_number": 18, "onset_of_direct_absorption_at_1_per_μm_eV": 3.67, "onset_above_band_gap_eV": 0.1, "onset_of_direct_absorption_at_10_per_μm_eV": 3.71, "direct_absorption_at_589_nm_per_μm": 0, "efficiency_of_an_ideal_solar_cell_0.5_μm_thick_by_direct_absorption_percent": 0.6}, "structure": {"cell": {"a": 5.038, "c": 13.668}, "sites": [["Co", "3a", 0, 0, 0], ["Cr", "3a", 0, 0, 0.2089], ["Cr", "3a", 0, 0, 0.7076], ["Ti", "3a", 0, 0, 0.5054], ["O", "9b", -0.0003, 0.3148, 0.1155], ["O", "9b", 0.0472, 0.6844, 0.2772]], "relaxed_in": "r²SCAN+U (U = 2.3 eV on Co, 1 eV on Cr and 1.4 eV on Ti)", "starting_structure": "a calculated one from the Alexandria database"}, "ground_state": {"method": "r²SCAN+U", "program": "dft", "energy_above_hull_meV_per_atom": 56, "magnetic_order": "ferrimagnetic"}, "notes_on_the_results": {"notes": ["Every transition is moved up by 1.12 eV, which makes the least direct gap 3.67 eV, as in HSE06. The band gap in HSE06 is 3.57 eV, and without a phonon or the flip of a spin nothing is absorbed between the two.", "The transition across r²SCAN+U's least direct gap, at a point near k = (0.03, 0.3, 0.97), is weak: its Kane energy 2|p|²/m is 0.13 eV, as a mean over polarisations (0.08 across c and 0.25 along c). No transition at that point up to 3.0 eV higher has a mean Kane energy of 1 eV. But absorption is strong just above that gap, so the transition across the least direct gap doesn't describe the edge.", "Up to 11 eV, the mean ε₂, smoothed by 0.1 eV, has peaks of 4.9 at 4.8 eV, 6.7 at 7.5 eV and 6.8 at 8.6 eV."]}, "run_times": {"this_property": ["HSE06 single point with band energies (10 atoms, 4×4×4 k-mesh, bands at 4 k-points, spin-polarised): 29 s on 16 vCPUs (AMD EPYC).", "r²SCAN+U single point with independent-particle optics, 2 runs (10 atoms, 432 k-points, spin-polarised): 23 s (1 k-point for the optics, 35 empty bands) and 2.4 min (45 empty bands, k·p interpolation between the k-points) on 16 vCPUs (AMD EPYC).", "Together these used 53 vCPU-minutes."]}}